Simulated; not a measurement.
{"formula": "Na4Np3TaN8", "space_group": "R-3m", "property": "Bader charges", "method": {"name": "r²SCAN, with Bader's analysis of the density", "program": "our DFT code", "known_error": "In our tests on over 100 crystals, our DFT code's and VASP's mean charges of an element differed by 0.01 e in the median, and by about 0.3 e at most, in perchlorates, where our DFT code's match a calculation with all the electrons."}, "notes": ["Sites are numbered by element in the order of the structure's list, and are given only where an element's atoms differ by 0.05 e or more.", "A Bader charge is not an oxidation state: in a salt it's usually smaller, and in an alloy it also counts how the atoms share the space.", "Our own script averages the atoms' charges, and gives any maximum of the density on a bond between two like atoms of a non-metal or metalloid to those atoms.", "Electrons between the atoms, as in an electride, count as an atom's unless the density has a maximum there.", "The values leave out spin–orbit coupling.", "The remaining notes are on the crystal's structure and ground state.", "A partly filled 5f shell has several states in r²SCAN, and a calculation can end in one that is up to 0.1 eV per atom above the lowest, with another gap and another ranking of the magnetic orders. In our tests, r²SCAN's volumes for metals with moments on uranium, plutonium or americium ran from 6% too small to 15% too large.", "The ground state's moments on neptunium are the spins alone, without the orbital moments that spin–orbit coupling brings. The real moments on neptunium, and their order, may be quite different, and in many such metals they vanish.", "DFT can miss strong correlation in the 5f bands of neptunium, so the real states at the Fermi level may be quite different.", "r²SCAN can give a metal moments that are too large, or that the real one lacks, and can choose the wrong order."], "caution": "The crystal's structure or ground state is in some doubt; see the notes after the results.", "values": {"mean_charges_e": {"Na": 0.85, "Np": 2.2, "Ta": 2.55, "N": -1.57}, "charges_of_unlike_sites_e": {"N1": -1.51, "N2": -1.58}, "mean_basin_volumes_Å3": {"Na": 8.7, "Np": 16.2, "Ta": 10.8, "N": 16.2}}, "structure": {"cell": {"a": 6.767, "c": 16.906}, "sites": [["Na", "3a", 0, 0, 0], ["Na", "9e", 0.5, 0, 0], ["Np", "9d", 0.5, 0, 0.5], ["Ta", "3b", 0, 0, 0.5], ["N", "6c", 0, 0, 0.2293], ["N", "18h", 0.1595, 0.8405, 0.5626]], "relaxed_in": "r²SCAN", "starting_structure": "a calculated one from the Alexandria database"}, "ground_state": {"method": "r²SCAN", "program": "our DFT code", "energy_above_hull_meV_per_atom": 39, "magnetic_order": "ferromagnetic", "kind_of_order_is_decided_in_this_method": false}, "notes_on_the_results": {"notes": ["The remaining notes are on the crystal's structure and ground state.", "The magnetic order is undecided, since the lowest states are too close to rank with confidence.", "The ground state's bands, in r²SCAN, touch or overlap only slightly, and that functional can close a real gap."]}, "run_times": {"this_property": ["Our DFT code, r²SCAN single point with Bader charges (16 atoms, 1,024 k-points, spin-polarised): 2.3 min on 16 vCPUs (Intel Xeon)."]}}